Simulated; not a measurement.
{"formula": "Li2ScOsO6", "space_group": "P2_1/c", "property": "band gap", "method": {"name": "HSE06, without phonons or spin–orbit coupling", "program": "dft", "known_error": "In our one test on a magnet of a 4d or 5d metal HSE06's gap was about 2 eV wider than the measured one, and in 44 magnetic insulators of 3d metals it missed by 0.7 eV on average."}, "notes": ["The least direct gap is taken within one spin.", "HSE06's band edges were sought on its k-mesh, at points where the ground state's bands lie at or near their edges, and where its own levels pointed to a narrower gap. So a place that symmetry doesn't fix is usually taken from those bands, and is only rough.", "HSE06 with spin–orbit coupling isn't set up here for magnets.", "Spin–orbit coupling, which is left out, may change this gap.", "An atomic sphere holds only a third to three quarters of a 4d or 5d ion's spin.", "Coordinates of k are in the reciprocal axes of the conventional cell.", "The remaining notes are on the crystal's structure and ground state.", "Without a U, r²SCAN can turn an insulating oxide or halide with moments into a metal.", "The magnetic orders were compared without spin–orbit coupling, which is strong on Os, and can change which is lowest.", "r²SCAN can give a metal moments that are too large, or that the real one lacks, and can choose the wrong order."], "caution": "Some of these results are doubtful; see the notes after them.", "structure": {"cell": {"a": 5.143, "b": 5.33, "c": 9.075, "beta": 124.37}, "sites": [["Li", "4e", 0.2433, 0.025, 0.7469], ["Sc", "2a", 0, 0, 0], ["Os", "2d", 0.5, 0, 0.5], ["O", "4e", 0.1459, 0.0455, 0.2639], ["O", "4e", 0.2508, 0.6697, 0.0586], ["O", "4e", 0.4041, 0.1982, 0.0633]], "relaxed_in": "r²SCAN", "starting_structure": "a calculated one from the Alexandria database"}, "values": {"band_gap_eV": 0.19, "gap_type": "indirect", "valence_top_at": "zone-boundary point k = (0, 0.5, 0)", "conduction_bottom_at": "Γ", "least_direct_gap_eV": 0.84, "least_direct_gap_at": "near k = (0.06, 0, 0.21)", "band_gap_with_spin_orbit_eV": null, "sizes_of_the_largest_moments_within_atomic_spheres_μB": {"Os": 0.45}}, "ground_state": {"method": "r²SCAN", "program": "dft", "energy_above_hull_meV_per_atom": 45, "band_gap_eV": 0.0, "band_gap_with_spin_orbit_eV": 0.0, "magnetic_order": "ferromagnetic", "kind_of_order_is_decided_in_this_method": false}, "notes_on_the_results": {"notes": ["Both edges belong to the majority spin.", "HSE06 can hold up moments and open a false gap in a compound of a 4d or 5d metal that is really a metal, as many ruthenates and molybdates are.", "The remaining notes are on the crystal's structure and ground state.", "The magnetic order is undecided, since the lowest states are too close to rank with confidence."]}, "run_times": {"this_property": ["HSE06 single point with band energies, 5 runs (20 atoms, 72 k-points, spin-polarised): from 77 s (bands at 15 k-points) to 5.3 min (bands at 14 k-points) on 16 vCPUs, summing to 13 min.", "PBEsol+U single point, 6 runs (20 atoms, 12 k-points, spin-polarised): 10 to 14 s each on 4 vCPUs (Intel Xeon), summing to 73 s.", "PBEsol+U search for the lowest filling of the orbitals (20 atoms, 12 k-points, spin-polarised, light settings): 1.9 min on 4 vCPUs (Intel Xeon).", "Together these used 3.8 vCPU-hours."]}}